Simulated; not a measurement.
{"formula": "Na2PdS2", "space_group": "Cmc2_1", "property": "band gap", "method": {"name": "HSE06, without phonons or spin–orbit coupling, but for the values that name the coupling", "program": "dft", "known_error": "In our tests on nine compounds of Pd, Pt or Ir without moments, none an oxide, fluoride or chloride, HSE06 missed the measured gap by 0.3 eV on average, either way."}, "notes": ["HSE06's band edges were sought on its k-mesh, at points where the ground state's bands lie at or near their edges, and where its own levels pointed to a narrower gap. So a place that symmetry doesn't fix is usually taken from those bands, and is only rough.", "Coordinates of k are in the reciprocal axes of the conventional cell."], "structure": {"cell": {"a": 3.552, "b": 10.323, "c": 10.87}, "sites": [["Na", "4a", 0, 0.068, 0], ["Na", "4a", 0, 0.3268, 0.2103], ["Pd", "4a", 0, 0.366, 0.8742], ["S", "4a", 0, 0.046, 0.2574], ["S", "4a", 0, 0.2202, 0.4932]], "relaxed_in": "r²SCAN", "starting_structure": "a calculated one from the Materials Project"}, "values": {"band_gap_eV": 2.03, "gap_type": "indirect", "valence_top_at": "zone-boundary point k = (0, 1, 0)", "conduction_bottom_at": "near k = (0.25, 0.09, 0)", "least_direct_gap_eV": 2.59, "least_direct_gap_at": "near k = (0.22, 0.17, 0)", "band_gap_with_spin_orbit_eV": 2.03}, "ground_state": {"method": "r²SCAN", "program": "dft", "energy_above_hull_meV_per_atom": 0, "band_gap_eV": 1.19, "magnetic_order": "none"}, "notes_on_the_results": {"notes": ["Spin–orbit coupling doesn't change the gap in r²SCAN on this structure, and so is taken not to change HSE06's.", "The remaining notes are on the crystal's structure and ground state.", "An estimate puts this formula's other structure higher. It rests on a stored DFT result in the DFT code's r²SCAN+rVV10, shifted by a fit to the scale of the DFT code's r²SCAN. Only the shift depends on a structure that a learned potential relaxed."]}, "run_times": {"this_property": ["HSE06 single point with band energies (10 atoms, 96 k-points, bands at 2 k-points): 41 s on 16 vCPUs (AMD EPYC).", "r²SCAN+SOC single point with band energies (10 atoms, 81 k-points, with a search for the band edges over many further k-points): 26 s on 16 vCPUs (AMD EPYC).", "Together these used 18 vCPU-minutes.", "Of these, the runs added for a study of the band edges with spin–orbit coupling (methods run: r²SCAN+SOC) used 6.9 vCPU-minutes.", "A calculation may also rest on runs that weren't added for it."]}}